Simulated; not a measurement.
{"formula": "Cu2CdSiTe4", "space_group": "I-42m", "property": "quasiparticle band gap", "method": {"name": "G₀W₀ from r²SCAN with the DFT code's correction for the incomplete basis, without phonons or spin–orbit coupling, but for the values that name the coupling", "program": "The DFT code, with the basis correction from", "known_error": "In our tests on 40 compounds of Cu, G₀W₀ from r²SCAN with the basis correction and the self-energy's diagonal alone missed 26 measured band gaps by 0.3 eV on average (by 14% in the median) and by 0.8 at worst, and was too wide in 6 and too narrow in 20. It lay from 0.19 eV below to 0.78 eV above the 14 measured optical gaps, which excitons can lower, and differed from them by 7% in the median. Spin–orbit coupling was included in those tests."}, "notes": ["For the gap with spin–orbit coupling, each band edge is moved as the coupling moves it in r²SCAN.", "Coordinates of k are in the reciprocal axes of the conventional cell."], "caution": "Some of these results are doubtful; see the notes after them.", "structure": {"cell": {"a": 6.117, "c": 11.784}, "sites": [["Cu", "4d", 0, 0.5, 0.25], ["Cd", "2a", 0, 0, 0], ["Si", "2b", 0, 0, 0.5], ["Te", "8i", 0.2299, 0.2299, 0.3651]], "relaxed_in": "r²SCAN+rVV10", "starting_structure": "a calculated one from the Materials Project"}, "values": {"band_gap_eV": 1.35, "gap_type": "direct, or nearly so", "valence_top_at": "Γ", "conduction_bottom_at": "Γ", "least_direct_gap_eV": 1.35, "numerical_error_eV": 0.25, "quasiparticle_weight_at_valence_top": 0.73, "quasiparticle_weight_at_conduction_bottom": 0.77, "gap_between_the_same_states_in_r²SCAN_eV": 0.78, "gap_between_the_same_states_with_bare_exchange_eV": 7.5, "band_gap_with_spin_orbit_eV": 1.18, "least_direct_gap_with_spin_orbit_eV": 1.18}, "ground_state": {"method": "r²SCAN+rVV10", "program": "dft", "energy_above_hull_meV_per_atom": 6, "band_gap_eV": 0.75, "band_gap_with_spin_orbit_eV": 0.58, "magnetic_order": "none"}, "notes_on_the_results": {"notes": ["G₀W₀ starts from r²SCAN without rVV10, whose gap on this structure is 0.76 eV.", "Other k-points, in another valley or along a flat band, lie so near an edge in energy that whether the gap is direct is too close to tell.", "In r²SCAN+rVV10 the conduction-band bottom is at the zone-boundary point k = (0.5, 0.5, 0), where G₀W₀'s band is too near its own bottom to tell which is lower.", "On 64 k-points, with the screening and the empty bands cut off at 100 eV, G₀W₀'s gap is an unconverged 1.05 eV between the final edge states. Extrapolating the mesh, from 32 and 64 points, changes that by +0.04 eV. The DFT code's own correction for the incomplete basis, taken from two further runs on that finer mesh, one without it and one with it and with the program's own choice of bands and screening cutoff, changes it by +0.25 eV. The numerical error is about ±0.25 eV, mostly from the basis. The basis's share of that error isn't measured for this crystal, but is taken as 40% of the correction, and at least 0.25 eV.", "The compact d levels of Cu converge very slowly with the basis in GW, so where they form a band edge, the gap rests on the DFT code's correction for that basis, and may be off by a few tenths of an eV.", "As is usual, this G₀W₀ takes only the self-energy's diagonal, and linearises the quasiparticle equation. The weights Z are from the runs without the basis correction.", "The DFT code gives the quasiparticle levels and their correction for the basis, and our own scripts extrapolate them in k-points and interpolate them onto a denser mesh of k-points."]}, "run_times": {"this_property": ["G₀W₀@r²SCAN quasiparticle energies with their ground state (8 atoms, 32 k-points, 564 bands, 100 eV screening cutoff): 11 min on 4 vCPUs (Intel Xeon).", "G₀W₀@r²SCAN quasiparticle energies with their ground state (8 atoms, 4×4×4 k-mesh, 564 bands, 100 eV screening cutoff): 22 min on 16 vCPUs (Intel Xeon).", "r²SCAN+rVV10 single point with band energies, 2 runs (8 atoms, 5×5×5 k-mesh): 39 s (bands at 10 k-points) and 54 s (bands at 2 k-points) on 4 vCPUs (Intel Xeon).", "G₀W₀@r²SCAN quasiparticle energies without the basis correction, with their ground state (8 atoms, 4×4×4 k-mesh, 564 bands, 100 eV screening cutoff): 4.5 min on 4 vCPUs (Intel Xeon).", "G₀W₀@r²SCAN quasiparticle energies with the basis correction, with their ground state (8 atoms, 4×4×4 k-mesh, 356 bands, 100 eV screening cutoff): 3.8 min on 4 vCPUs (Intel Xeon).", "r²SCAN single point, 2 runs (8 atoms): 9 s (75 k-points) and 16 s (200 k-points) on 4 vCPUs (AMD EPYC).", "r²SCAN single point with band energies, 3 runs (8 atoms, 5×5×5 k-mesh): from 20 s (bands at 7 k-points) to 34 s (bands at 70 k-points) on 4 vCPUs, summing to 76 s.", "r²SCAN+SOC single point with band energies (8 atoms, 75 k-points, with a search for the band edges): 97 s on 16 vCPUs (AMD EPYC).", "Together these used 7.9 vCPU-hours."]}}